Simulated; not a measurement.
{"formula": "SrCaPdO3", "space_group": "Imm2", "property": "electric field gradients and quadrupole couplings", "method": {"name": "r²SCAN", "program": "dft", "known_error": "In our tests on 74 crystals, 83 quadrupole couplings of various elements lay typically 10% from the measured ones, and within 25% four times in five, though small ones can be far off."}, "notes": ["The gradients are for atoms at rest. Vzz is the tensor's principal value of largest size. A coupling is the size of eQVzz/h, for the isotope's tabulated quadrupole moment Q (Stone, IAEA, INDC(NDS)-0833, 2021). A site's number counts its element's sites in the structure's order."], "caution": "Some of these results are doubtful; see the notes after them.", "values": {"sites": {"Sr": {"Vzz_1e21_V_per_m2": 3.13, "asymmetry": 0.05, "isotope": "87Sr", "quadrupole_coupling_size_MHz": 23.1, "highest_NQR_line_MHz": 3.85}, "Ca": {"Vzz_1e21_V_per_m2": 1.74, "asymmetry": 0.8, "isotope": "43Ca", "quadrupole_coupling_size_MHz": 1.72, "highest_NQR_line_MHz": 0.343}, "Pd": {"Vzz_1e21_V_per_m2": null}, "O1": {"Vzz_1e21_V_per_m2": 9.02, "asymmetry": 0.06, "Vzz_axis": "along c (towards a neighbouring Pd)", "isotope": "17O", "quadrupole_coupling_size_MHz": 5.58, "highest_NQR_line_MHz": 1.67}, "O2": {"Vzz_1e21_V_per_m2": 8.69, "asymmetry": 0.08, "Vzz_axis": "along c (towards a neighbouring Pd)", "isotope": "17O", "quadrupole_coupling_size_MHz": 5.38, "highest_NQR_line_MHz": 1.61}, "O3": {"Vzz_1e21_V_per_m2": 14.2, "asymmetry": 0.09, "Vzz_axis": "along b (towards a neighbouring Pd)", "isotope": "17O", "quadrupole_coupling_size_MHz": 8.77, "highest_NQR_line_MHz": 2.63}}}, "structure": {"cell": {"a": 3.411, "b": 3.954, "c": 12.533}, "sites": [["Sr", "2a", 0, 0, 0], ["Ca", "2a", 0, 0, 0.2967], ["Pd", "2a", 0, 0, 0.6473], ["O", "2a", 0, 0, 0.4823], ["O", "2a", 0, 0, 0.8085], ["O", "2b", 0, 0.5, 0.6619]], "relaxed_in": "r²SCAN", "starting_structure": "a calculated one, made by putting other elements into a structure from the Materials Project or the Crystallography Open Database and relaxing it with the learned potential PET-OMat"}, "ground_state": {"method": "r²SCAN", "program": "dft", "energy_above_hull_meV_per_atom": 38, "magnetic_order": "none"}, "notes_on_the_results": {"notes": ["In 10²¹ V/m², Vzz comes out as −9.03 (asymmetry 0.13) at Pd. That isn't given as a value, since it's what is left of large parts that cancel, on which our codes have disagreed.", "By Löwdin's projections, O1's p orbital along the axis of Vzz holds 1.52 electrons, and the two across it 1.73 each on average; O2's p orbital along the axis of Vzz holds 1.51 electrons, and the two across it 1.74 each on average; O3's p orbital along the axis of Vzz holds 1.45 electrons, and the two across it 1.78 each on average. These counts move charge from anions to cations, so they compare only between sites with like neighbours, and to about 0.03 electron. In our tests such counts followed large changes of a gradient, but not always those of about 10%.", "Where the asymmetry is near 1, Vzz's sign and axis say little.", "The remaining notes are on the crystal's structure and ground state.", "In our tests on compounds of Rh, Ir, Pd, Pt or Au with oxygen or a halogen, so narrow a gap in r²SCAN was typically 45 to 65% narrower than HSE06's, which may itself be too wide."]}, "run_times": {"this_property": ["r²SCAN single point with electric field gradients (6 atoms, 480 k-points): 8 s on 4 vCPUs (AMD EPYC).", "r²SCAN single point (6 atoms, 480 k-points): 10 s on 4 vCPUs (AMD EPYC).", "Together these used 72 vCPU-seconds."]}}